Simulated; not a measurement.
{"formula": "Fe(H2PO4)3", "space_group": "R-3c", "property": "band gap", "method": {"name": "HSE06, without phonons or spin–orbit coupling", "program": "dft", "known_error": "In our tests on 44 magnetic insulators of 3d metals, HSE06 missed the measured gap, mostly an edge of absorption, by 0.7 eV on average, and was usually too wide."}, "notes": ["Excitations within a partly filled d shell can absorb light far below this gap.", "Coordinates of k are in the reciprocal axes of the conventional cell.", "The remaining notes are on the crystal's structure and ground state.", "r²SCAN+U can choose the wrong magnetic order, or give one to a crystal that really has none."], "caution": "The crystal's structure or ground state is in some doubt; see the notes after the results.", "structure": {"cell": {"a": 9.043, "c": 22.833}, "sites": [["Fe", "6b", 0, 0, 0], ["H", "36f", 0.1398, 0.2626, 0.386], ["P", "18e", 0.4537, 0, 0.25], ["O", "36f", 0.0634, 0.4235, 0.5369], ["O", "36f", 0.0546, 0.2017, 0.0516]], "relaxed_in": "r²SCAN+U (U = 2.5 eV on Fe)", "starting_structure": "a calculated one from the Materials Project"}, "values": {"band_gap_eV": 4.39, "gap_type": "direct", "valence_top_at": "zone-boundary point k = (0.5, 0, 0.5)", "conduction_bottom_at": "zone-boundary point k = (0.5, 0, 0.5)", "least_direct_gap_eV": 4.39, "sizes_of_the_largest_moments_within_atomic_spheres_μB": {"Fe": 4.14}}, "ground_state": {"method": "r²SCAN+U", "program": "dft", "energy_above_hull_meV_per_atom": 22, "band_gap_eV": 3.27, "magnetic_order": "antiferromagnetic"}, "notes_on_the_results": {"notes": ["The conduction bands are as low at Γ, to within 0.01 eV.", "The remaining notes are on the crystal's structure and ground state.", "The crystal's relaxation moved far from the starting structure."]}, "run_times": {"this_property": ["HSE06 single point (44 atoms, 2×2×2 k-mesh, spin-polarised): 26 s on 16 vCPUs (AMD EPYC)."]}}